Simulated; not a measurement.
{"formula": "BaYGaS4", "space_group": "P2_1/m", "property": "Seebeck coefficient against doping and temperature", "of": {"carriers": "holes"}, "method": {"name": "Boltzmann equation at a constant relaxation time, on r²SCAN's bands with spin–orbit coupling and without rVV10", "program": "The DFT code and BoltzTraP2 26.3.1", "known_error": "In our only tests with gaps over 1 eV in r²SCAN, on three oxides and TiCoSb, whose gaps reach 2.2 eV, it fell short of all 14 measured coefficients, typically by a third."}, "notes": ["BoltzTraP2 interpolated the bands from 391 k-points that symmetry leaves distinct, and misses further points near the edges by about 1 meV.", "Each mass is that of one parabolic band with as many holes and the same conductivity or Seebeck coefficient.", "While one sign of carrier conducts, the coefficient depends on how the relaxation time changes with energy, and not on its length. The second set of values has scattering in proportion to the density of states, which in doped crystals missed measurements by more, nearly always falling short, and sometimes had the wrong sign.", "The highest power factor is sought among the dopings of 10¹⁷ to 10²¹ per cm³ that give the coefficient the carriers' own sign, and leave the Fermi level within 0.5 eV of the gap.", "Doping only moves the Fermi level in the static crystal's bands, which is crude at 10²¹ per cm³. Phonon drag and polarons are left out, and whether the crystal can be so doped or so heated isn't calculated.", "The remaining notes are on the crystal's structure and ground state.", "The gap in r²SCAN+rVV10 is typically 20 to 30% too narrow, by our tests."], "caution": "Some of these results are doubtful; see the notes after them.", "values": {"net_doping_per_cm3": [1e+18, 1e+19, 1e+20, 1e+21], "seebeck_coefficient_microvolt_per_K": {"300 K": [559, 363, 180, 43], "600 K": [648, 450, 256, 75], "900 K": [688, 490, 293, 102]}, "seebeck_coefficient_with_scattering_by_density_of_states_microvolt_per_K": {"300 K": [491, 296, 123, 56], "600 K": [603, 405, 218, 84], "900 K": [662, 464, 271, 98]}, "seebeck_coefficient_by_axis_microvolt_per_K": {"best conducting": {"300 K": [562, 365, 183, 47], "600 K": [653, 455, 260, 78], "900 K": [693, 494, 297, 104]}, "second": {"300 K": [540, 344, 162, 1], "600 K": [620, 422, 226, 29], "900 K": [656, 458, 260, 72]}, "third": {"300 K": [545, 348, 154, -33], "600 K": [592, 393, 192, -7], "900 K": [623, 425, 226, 51]}}, "conductivity_over_relaxation_time_1e18_per_ohm_m_s": {"300 K": [0.032, 0.32, 3.1, 23], "600 K": [0.028, 0.27, 2.7, 22], "900 K": [0.025, 0.25, 2.4, 21]}, "conductivity_over_relaxation_time_by_axis_1e18_per_ohm_m_s": {"best conducting": {"300 K": [0.084, 0.84, 8.0, 65], "600 K": [0.074, 0.74, 7.2, 62], "900 K": [0.067, 0.67, 6.6, 58]}, "second": {"300 K": [0.0074, 0.073, 0.66, 3.3], "600 K": [0.0052, 0.052, 0.49, 2.7], "900 K": [0.004, 0.04, 0.38, 2.4]}, "third": {"300 K": [0.0054, 0.054, 0.49, 1.1], "600 K": [0.0035, 0.034, 0.31, 0.98], "900 K": [0.0023, 0.023, 0.21, 0.92]}}, "fermi_level_below_the_valence_band_top_eV": {"300 K": [-0.1, -0.04, 0.03, 0.18], "600 K": [-0.27, -0.15, -0.02, 0.18], "900 K": [-0.45, -0.27, -0.08, 0.17]}, "conductivity_mass_in_electron_masses": {"300 K": [0.87, 0.88, 0.92, 1.2], "600 K": [1.0, 1.0, 1.1, 1.3], "900 K": [1.1, 1.1, 1.2, 1.4]}, "seebeck_mass_in_electron_masses": {"300 K": [1.7, 1.7, 1.7, 1.5], "600 K": [1.7, 1.7, 1.7, 1.3], "900 K": [1.5, 1.5, 1.5, 1.2]}, "highest_power_factor_over_relaxation_time_1e10_W_per_m_K2_s": {"300 K": 11, "600 K": 21, "900 K": 28}, "doping_at_that_power_factor_per_cm3": {"300 K": 2e+20, "600 K": 3e+20, "900 K": 4e+20}, "seebeck_coefficient_at_that_power_factor_microvolt_per_K": {"300 K": 132, "600 K": 169, "900 K": 177}, "gap_of_these_bands_eV": 2.13}, "structure": {"cell": {"a": 6.471, "b": 6.64, "c": 8.386, "beta": 107.94}, "sites": [["Ba", "2e", 0.2484, 0.25, 0.4388], ["Y", "2e", 0.2754, 0.25, 0.946], ["Ga", "2e", 0.7292, 0.25, 0.8237], ["S", "2e", 0.924, 0.25, 0.644], ["S", "2e", 0.9484, 0.25, 0.0868], ["S", "4f", 0.4895, 0.508, 0.7811]], "relaxed_in": "r²SCAN+rVV10", "starting_structure": "a calculated one from the Alexandria database"}, "ground_state": {"method": "r²SCAN+rVV10", "program": "dft", "energy_above_hull_meV_per_atom": 58, "magnetic_order": "none"}, "notes_on_the_results": {"notes": ["The bands have a gap of 2.13 eV, against a gap of 2.13 eV without spin–orbit coupling.", "Within 0.3 eV of their top, the valence bands have maxima at Γ (one valley).", "The values without an axis are for grains of all orientations side by side. In so low a symmetry the axes are the conductivity's principal ones, which are found anew at each doping and temperature. It can conduct under 5% as well along the second and along the third as it does at best, so the coefficient there is of little use."]}, "run_times": {"this_property": ["r²SCAN single point (14 atoms, 30 k-points): 9 s on 4 vCPUs (AMD EPYC).", "r²SCAN single point (14 atoms, 120 k-points): 9 s on 16 vCPUs (AMD EPYC).", "r²SCAN single point with band energies (14 atoms, 30 k-points, bands at 76 k-points): 10 s on 16 vCPUs (AMD EPYC).", "r²SCAN single point with band energies (14 atoms, 30 k-points, bands at 21 k-points): 13 s on 4 vCPUs (AMD EPYC).", "r²SCAN+SOC single point with band energies, 3 runs (14 atoms, 30 k-points): from 27 s (bands at 39 k-points) to 73 s (bands at 152 k-points) on 16 vCPUs (Intel Xeon), summing to 2.7 min.", "BoltzTraP2, band interpolation and Boltzmann transport (14 atoms, 9 bands, 391 irreducible k-points): 4 s on 4 vCPUs (AMD EPYC).", "BoltzTraP2, band interpolation and search for valleys (14 atoms, 9 bands, 391 irreducible k-points): 3 s on 4 vCPUs (AMD EPYC).", "Together these used 50 vCPU-minutes."]}}